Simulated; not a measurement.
{"formula": "Cu2HfTe3", "space_group": "C2/m", "property": "Bader charges", "method": {"name": "r²SCAN, with Bader's analysis of the density", "program": "our DFT code", "known_error": "In our tests on over 100 crystals, our DFT code's and VASP's mean charges of an element differed by 0.01 e in the median, and by about 0.3 e at most, in perchlorates, where our DFT code's match a calculation with all the electrons."}, "notes": ["Sites are numbered by element in the order of the structure's list, and are given only where an element's atoms differ by 0.05 e or more.", "A Bader charge is not an oxidation state: in a salt it's usually smaller, and in an alloy it also counts how the atoms share the space.", "Our own script averages the atoms' charges, and gives any maximum of the density on a bond between two like atoms of a non-metal or metalloid to those atoms.", "The values leave out spin–orbit coupling.", "The remaining notes are on the crystal's structure and ground state.", "The ground state's two gaps alone don't show whether spin–orbit coupling has inverted the bands.", "r²SCAN puts Cu's and Ag's filled d levels too high, so such a compound's gap is typically 0.6 to 1.1 eV too narrow, and can close."], "values": {"mean_charges_e": {"Cu": 0.12, "Hf": 1.77, "Te": -0.67}, "charges_of_unlike_sites_e": {"Te1": -0.72, "Te2": -0.78, "Te3": -0.52}, "mean_basin_volumes_Å3": {"Cu": 15.2, "Hf": 14.8, "Te": 35.1}}, "structure": {"cell": {"a": 20.421, "b": 4.079, "c": 7.314, "beta": 98.89}, "sites": [["Cu", "4i", 0.0487, 0, 0.1492], ["Cu", "4i", 0.2859, 0, 0.5752], ["Hf", "4i", 0.3535, 0, 0.9469], ["Te", "4i", 0.0807, 0, 0.8226], ["Te", "4i", 0.2496, 0, 0.2176], ["Te", "4i", 0.4152, 0, 0.6389]], "relaxed_in": "r²SCAN", "starting_structure": "a measured one from the Crystallography Open Database"}, "ground_state": {"method": "r²SCAN", "program": "our DFT code", "energy_above_hull_meV_per_atom": 0, "magnetic_order": "none"}, "run_times": {"this_property": ["Our DFT code, r²SCAN single point with Bader charges (12 atoms, 135 k-points): 47 s on 4 vCPUs (AMD EPYC)."]}}